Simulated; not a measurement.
{"what": "The passage of one In atom through monolayer h-BN with a four-atom hole (one B and its three neighbours).", "series": ["Metals through monolayer h-BN with a four-atom hole (one B and its three neighbours) (the metal changes)", "In through openings in monolayer h-BN (the opening changes)"], "method": "Plane-wave PAW DFT in our DFT code, with a smooth cutoff about 510 eV, Gaussian smearing of 0.01 eV, a dipole correction and a search for lower electronic states at each minimum and top. Structures, and every value that names no other method, are from r²SCAN+rVV10 on Γ alone, at its own lattice constant. The values of HSE06+rVV10, rev-vdW-DF2, RPBE are single points at those structures, and not their own minima or saddles. HSE06's rVV10 has our DFT code's own fitted damping. RPBE has no dispersion. The periodic cell is neutral, with one guest, and the sheet free-standing, with no substrate, metal film or field. Energies are static, with no zero-point or thermal terms, and with collinear spin and no spin–orbit coupling.", "search": "The learned potential PET-MAD-S 1.6 proposed the structures: it dropped the atom on up to ten spots of each face (or of one, where they're alike) and put it at 16 random places in the sheet, all within 3.1 Å of the defect's middle, and relaxed 2 ways through, of which 1 had its minima relaxed in DFT. The minima and tops given here were then relaxed in r²SCAN+rVV10, with every atom free and the cell fixed, the tops by a climbing elastic band. The atom was also dropped into the widest channel in r²SCAN+rVV10 itself. The path is the lowest over all those hops, which may be joined through copies by symmetry. Hops that looked far lower than the highest weren't climbed. No path was tried on which the atom stays behind in place of one of the sheet's, so a lower route may exist.", "lab_check": "The barriers are unchecked, as we found no measured one for a metal's passage through a known opening. Against related measurements, mostly on supported sheets or bulk crystals, r²SCAN+rVV10 missed two of our marks. Taking a top under the free atom's energy plus 0.3 eV as passable, it gave 4 of 5 reported outcomes (3 of them inferred with DFT's help), but not the only one that was blocked, Au at bilayer silica. For K on graphene it gave a binding 46% (0.46 eV) stronger, and a height just over 7% lower, than those on graphite, against marks of 25% and 7%. It met our marks on 6 bond lengths in graphene's holes (1.2% off on average; 4 are EXAFS fits of N-doped carbon powders) and on adatoms' sites and magnetism (5 of 6 right, but not Co's site).", "known_errors": "The search can miss a lower path or minimum. A second one, with other random starts and twice the effort, moved 5 of 58 random cases' barriers by over 0.1 eV: one down by 0.4 eV (53%), and four up by 8 to 14%. Another learned potential led DFT to a barrier over 0.1 eV lower in 2 of 27 (by 4 to 5%), and to such a deeper minimum in 1 of 28 (by 7% of its binding). Cells about twice as large moved 10 barriers by 0.05 eV on average (1.5% of their mean, but 45% of the smallest), and their binding energies by up to 7%, though the cases that depend most on the k-mesh weren't among them. In 4 cases VASP, on the same structures, differed by up to 0.02 eV in the barrier (at most 8%) and up to 0.13 eV in the binding energy (29% of that one).", "definitions": "A minimum counts if the guest has pulled none of the sheet's atoms from its place and lies within 3.9 Å of the defect's axis, or else only where no other was found. A landing is the lowest such one that an atom dropped from that side relaxed into, which can lie within the sheet, or at which the proposed paths stopped at over 0.5 Å from the middle on that side, if the way from there has the same top. A barrier is the path's top over that landing, so it leaves out the energy to get away again afterwards. The binding energy is the free atom's and the empty sheet's, less that of the deepest minimum that counts, which needn't lie on the path. A height is over the sheet's middle plane, as that lies about the atom. The solid metal is tetragonal In.", "empty_sheet": {"cell": "B35N33", "unstrained_lattice_constant_A": 2.499, "faces_are_alike": true, "widest_straight_channel_radius_to_the_nuclei_A": 2.35, "buckling_A": 0.0, "cell_moment_muB": {"r²SCAN+rVV10": 0.0, "HSE06+rVV10": 0.0, "rev-vdW-DF2": 0.0, "RPBE": 0.0}, "highest_filled_and_lowest_empty_level_from_the_upper_vacuum_eV": {"r²SCAN+rVV10": [-6.24, -2.05], "HSE06+rVV10": [-6.78, -1.82]}, "about": "This is the lowest form that was found from starts near the plain cut. One whose atoms have hopped to other sites could be lower.", "largest_move_as_the_opening_relaxed_A": 0.27}, "free_atom_moment_muB": {"r²SCAN+rVV10": 1.0, "HSE06+rVV10": 1.0, "rev-vdW-DF2": 1.0, "RPBE": 1.0}, "energies": {"barrier_from_above_eV": {"r²SCAN+rVV10": 2.7, "HSE06+rVV10": 2.78, "rev-vdW-DF2": 3.04, "RPBE": 3.31}, "binding_energy_eV": {"r²SCAN+rVV10": 1.19, "HSE06+rVV10": 1.1, "rev-vdW-DF2": 1.1, "RPBE": 0.6}, "top_over_the_free_atom_eV": {"r²SCAN+rVV10": 1.5, "HSE06+rVV10": 1.69, "rev-vdW-DF2": 1.94, "RPBE": 2.71}, "deepest_minimum_over_the_solid_metal_eV": {"r²SCAN+rVV10": 1.45}, "top_over_the_solid_metal_eV": {"r²SCAN+rVV10": 4.15}, "deepest_minimum_over_an_adatom_on_the_perfect_sheet_eV": {"r²SCAN+rVV10": -0.87, "HSE06+rVV10": -0.79, "rev-vdW-DF2": -0.81, "RPBE": -0.7}, "top_over_an_adatom_on_the_perfect_sheet_eV": {"r²SCAN+rVV10": 1.82, "HSE06+rVV10": 1.99, "rev-vdW-DF2": 2.23, "RPBE": 2.6}}, "agreement": {"barrier_from_above": "The 4 functionals span 0.61 eV (23% of r²SCAN+rVV10's value), and agree on the sign.", "binding_energy": "The 4 functionals span 0.59 eV (50% of r²SCAN+rVV10's value), and agree on the sign.", "top_over_the_free_atom": "The 4 functionals span 1.21 eV (81% of r²SCAN+rVV10's value), and agree on the sign."}, "rates": {"about": "log₁₀ of the passages a second of an atom at the upper landing, by Arrhenius's law with an assumed, and not calculated, attempt frequency of 10¹³ per second. It leaves out getting away on the far side, and the atom's leaving by easier ways.", "at_100_C": {"r²SCAN+rVV10": -23.5, "HSE06+rVV10": -24.5, "rev-vdW-DF2": -28.1, "RPBE": -31.7, "spread_in_decades": 8.2}, "at_400_C": {"r²SCAN+rVV10": -7.2, "HSE06+rVV10": -7.8, "rev-vdW-DF2": -9.8, "RPBE": -11.8, "spread_in_decades": 4.6}}, "landing_from_above": {"height_A": 1.9, "nearest_neighbours_A": {"B": [2.73, 2.73], "N": [2.83]}, "guest_hirshfeld_moment_muB": 0.26, "guest_bader_charge_e": 0.45, "largest_move_of_a_sheet_atom_A": 0.03, "cell_moment_muB": {"r²SCAN+rVV10": 1.0, "HSE06+rVV10": 1.0, "rev-vdW-DF2": 1.0, "RPBE": 1.0}, "highest_filled_and_lowest_empty_level_from_the_upper_vacuum_eV": {"r²SCAN+rVV10": [-3.42, -2.59], "HSE06+rVV10": [-3.51, -2.44]}}, "top_of_the_path": {"height_A": -0.14, "nearest_neighbours_A": {"B": [2.4, 2.4, 2.44, 2.46]}, "guest_hirshfeld_moment_muB": 0.26, "guest_bader_charge_e": 0.44, "sheet_bonds_opened": ["B–B from 2.00 to 2.74 Å", "B–B from 2.00 to 2.69 Å"], "largest_move_of_a_sheet_atom_A": 0.69, "cell_moment_muB": {"r²SCAN+rVV10": 1.0, "HSE06+rVV10": 1.0, "rev-vdW-DF2": 1.0, "RPBE": 1.0}, "highest_filled_and_lowest_empty_level_from_the_upper_vacuum_eV": {"r²SCAN+rVV10": [-3.06, -2.47], "HSE06+rVV10": [-3.2, -2.39]}, "energy_of_bending_the_sheet_alone_eV": 3.84}, "path": {"about": "From above to below, in r²SCAN+rVV10. Energies count from the landing from above, and the images' include the smearing's entropy.", "steps": [{"minimum_eV": 0.0, "height_A": 1.9, "nearest_neighbours_A": {"B": [2.73, 2.73], "N": [2.83]}}, {"hop": "climbed", "top_eV": 2.7, "images_height_A": [1.9, 1.74, 1.01, -0.14, -1.18, -1.84, -1.9], "images_eV": [0.0, 0.13, 1.57, 2.7, 1.19, 0.03, 0.0], "images_cell_moment_muB": [1.0, 1.0, 1.0, 1.0, 1.0, 1.0, 1.0]}, {"minimum_eV": 0.0, "height_A": -1.9, "nearest_neighbours_A": {"B": [2.73, 2.73], "N": [2.83]}}], "crosses_this_far_from_the_axis_A": 0.3}, "structures": {"about": "Cartesian positions in Å, from r²SCAN+rVV10, of the guest and of 24 of the sheet's atoms about its way.", "cell": [[14.996, 0.0, 0.0], [-7.498, 12.987, 0.0], [0.0, 0.0, 14.0]], "empty": ["B -1.00 2.13 0.00", "B -2.47 4.30 0.00", "N -1.22 3.57 0.00", "B 1.34 -1.93 0.00", "N 2.48 -2.84 0.00", "B 2.34 -0.19 0.00", "N 3.70 -0.73 0.00", "B 1.00 2.13 0.00", "N 2.26 1.31 0.00", "B 0.00 4.34 0.00", "N 1.22 3.57 0.00", "B 3.76 -2.17 0.00", "B 3.61 2.09 0.00", "B 2.47 4.30 0.00", "B -4.96 -0.01 0.00", "N -3.70 -0.73 0.00", "B -3.76 -2.17 0.00", "N -2.48 -2.84 0.00", "B -2.34 -0.19 0.00", "B -3.61 2.09 0.00", "N -2.26 1.31 0.00", "B 0.00 -4.17 0.00", "B -1.34 -1.93 0.00", "N 0.00 -2.61 0.00"], "landing_from_above": ["In -0.46 0.27 1.90", "B -0.99 2.13 -0.02", "B -2.46 4.30 0.00", "N -1.21 3.59 0.00", "B 1.33 -1.96 0.00", "N 2.48 -2.84 0.00", "B 2.36 -0.17 0.00", "N 3.70 -0.73 0.00", "B 1.00 2.13 0.00", "N 2.28 1.31 -0.01", "B 0.00 4.35 0.01", "N 1.21 3.58 0.02", "B 3.76 -2.17 0.00", "B 3.62 2.09 0.00", "B 2.47 4.30 0.02", "B -4.96 -0.01 -0.01", "N -3.71 -0.74 -0.01", "B -3.76 -2.17 0.01", "N -2.49 -2.84 0.02", "B -2.34 -0.21 -0.02", "B -3.62 2.09 -0.01", "N -2.26 1.30 -0.03", "B 0.00 -4.18 0.00", "B -1.34 -1.93 0.00", "N 0.00 -2.63 -0.01"], "top_of_the_path": ["In -0.22 0.16 -0.10", "B -1.33 2.17 0.60", "B -2.51 4.33 0.25", "N -1.25 3.58 0.34", "B 1.40 -1.99 -0.16", "N 2.55 -2.86 0.01", "B 2.43 -0.21 -0.21", "N 3.76 -0.77 -0.03", "B 1.23 2.06 -0.38", "N 2.45 1.31 -0.27", "B -0.01 4.27 0.04", "N 1.20 3.52 -0.23", "B 3.81 -2.20 0.03", "B 3.70 2.09 -0.19", "B 2.47 4.28 -0.23", "B -5.02 0.01 0.21", "N -3.75 -0.70 0.30", "B -3.72 -2.13 0.04", "N -2.44 -2.80 -0.18", "B -2.58 0.05 0.57", "B -3.82 2.21 0.32", "N -2.59 1.49 0.53", "B 0.05 -4.24 -0.17", "B -1.17 -2.08 -0.27", "N 0.09 -2.76 -0.23"]}, "run_times": ["relaxation with r²SCAN+rVV10 in our DFT code (2 atoms): 4 s on 8 vCPUs (AMD EPYC).", "starting structures, relaxed by the learned potential PET-MAD-S 1.6 (68 atoms): 52 s on 4 vCPUs (AMD EPYC).", "r²SCAN+rVV10 relaxations in our DFT code, with searches for lower electronic states, 21 runs (68 to 69 atoms): 28 to 170 s each on 16 vCPUs (AMD EPYC, Intel Xeon).", "a search for resting places and paths, by the learned potential PET-MAD-S 1.6 (69 atoms): 229 s on 8 vCPUs (AMD EPYC).", "r²SCAN+rVV10 climbing elastic band in our DFT code, with a search for lower electronic states at its top (69 atoms): 1,543 s on 16 vCPUs (AMD EPYC).", "single points in our DFT code, with searches for lower electronic states, by r²SCAN+rVV10, rev-vdW-DF2, RPBE, 4 runs (1 to 69 atoms): 40 to 335 s each on 16 vCPUs (AMD EPYC).", "HSE06+rVV10 single point in our DFT code, started from r²SCAN+rVV10's, with searches for lower electronic states, 4 runs (1 to 69 atoms): 22 to 37 s each on one H200.", "single points in our DFT code, with searches for lower electronic states, by r²SCAN+rVV10 (68 atoms): 344 s on 16 vCPUs (Intel Xeon).", "r²SCAN+rVV10 relaxation of the solid metal in our DFT code (1 atoms): 18 s on 8 vCPUs (AMD EPYC)."]}